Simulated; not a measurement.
{"material": "amorphous SiO₂/largely crystalline HfO₂ with an oxide layer of Tc", "family": "dipole layers between amorphous silica and largely crystalline hafnia", "design": {"dopant": "Tc", "codopant": null, "share": 50}, "added_cations_1e14_per_cm2": {"Tc": 7.26}, "method": "Learned potentials made this structure. NEP89 quenched the two films, and PET-MAD relaxed them, and then, with every mass set to 25 u, melted the middle of the stack at 5000 K, held it at 3200 K for 4.5 ps, cooled it to 1400 K in 9 ps and then to 100 K, and relaxed it. r²SCAN at 500 eV (PAW, Γ point, dipole correction) then relaxed it for up to 12 steps, towards 0.12 eV/Å. Atoms tagged 0 stayed where the potentials put them, and those tagged 2 moved as one body. The undoped stacks' and crystalline oxides' values were calculated beforehand in the DFT code, with the same PAW files. A threshold shift is the vacuum step of a blank, which is the same stack with a layer of HfO₂, less this stack's. In trials with Tc alone, no chain of bonds joined the silica to the hafnia in 8 of 11 cells. The shift of such a cell is that of two separate faces with the oxide between them, and not of a bonded gate stack.", "check_against_measurements": "This method missed its check: for six elements, differences between mean shifts were 0.32 V off, where 0.25 was allowed and predicting no change gives 0.44. That supports a large change's direction, and not its size. The other quantities are unchecked. No measured shift was compared for Tc.", "limits": "There is no silicon channel, gate metal or fixed charge, and the layer was put at the interface by hand. The potentials have no explicit long-range electrostatics. PET-MAD's energies favour large dipoles more than r²SCAN's do, so it probably exaggerates differences between layers. The slab's free faces can set its gap. The melt's height is fixed by an assumed volume for each oxide, which the added thickness mostly repeats.", "note": "This is one small glass. Its step scatters from glass to glass by 0.6 to 1.2 V, depending on the layer, so only the mean of many is a prediction. A state's shares are as the DFT code divides it among the atoms, and another division would give other shares.", "zero_of_the_shifts": "The blank only adds HfO₂ to HfO₂, which should shift nothing, yet its vacuum step lies 0.26 ± 0.05 V from that of the stack with no layer, for an unknown cause. So the zero of these shifts is unsure by about that much, and those from the blank were mostly more negative than the measured ones.", "left_out_of_the_mean_because": "the gap was under 0.2 eV", "r2SCAN": {"vacuum_step_hafnia_less_silica_eV": -3.187, "slab_gap_eV": 0.062, "highest_filled_state_shares": {"O": 0.96, "Si": 0.04, "Hf": 0.0, "Tc": 0.0}, "lowest_empty_state_shares": {"O": 0.49, "Si": 0.0, "Hf": 0.03, "Tc": 0.48}, "threshold_shift_V": 1.497, "largest_force_left_eV_per_angstrom": 0.712, "dopants": {"Tc": {"effective_coordination_number": 3.87, "oxygen_bond_angstrom": 1.717, "share_of_its_oxygens_on_Si": 0.0, "share_of_its_oxygens_on_Hf": 0.52}}, "Si_O_Si_bridges": 48, "oxygens_on_one_Si": 0, "O_O_bonds": 0}, "structure_from_the_learned_potentials": {"cell_angstrom": [10.5, 10.5, 32.0], "elements": "O O O O O O O O O Si O O Si Si O Si Si Si O O O O O O O Si O O O O O Si O O O O O O O O O O Si Si Si O Si O O O Si O O O Si Si O O Si Si Si O Si O Si Si O O Si O Si Si O Hf O O O O O O O Hf Hf O O O Hf Hf O Hf O O O Hf Hf O Hf O O O Hf O O O O O O Hf O O O O Hf O O Hf O Hf Hf O O O O Hf O Hf O O O O O Hf O Hf Hf O Hf Hf O Hf O Hf O O O O O O O O Tc O Tc Tc O O Tc O O O O O Tc O Tc O O Tc Tc O O O O O O O O O O O", "tags": "100100010010101110101101110110001101111000110010000000101110111110110000222121121221112121122211111112121211212221111122122112111222221221222122111111111111111111111111111111111111", "positions_angstrom": [[2.346, 2.527, 10.045], [7.977, 2.748, 6.684], [0.426, 9.484, 7.267], [2.868, 9.389, 12.305], [2.584, 2.646, 5.557], [4.185, 0.449, 6.018], [9.515, 9.741, 5.08], [1.539, 5.692, 9.659], [2.039, 4.202, 7.583], [7.746, 1.691, 7.88], [0.226, 9.753, 12.04], [6.371, 1.012, 7.423], [2.597, 1.119, 9.28], [0.568, 9.525, 5.64], [5.574, 4.627, 12.588], [5.301, 5.034, 9.446], [1.373, 5.751, 11.277], [9.56, 9.828, 8.055], [6.323, 10.26, 10.233], [1.297, 8.131, 5.143], [8.534, 6.162, 9.931], [4.137, 0.666, 9.429], [8.597, 4.931, 5.443], [8.67, 8.286, 11.597], [7.511, 2.052, 9.449], [2.332, 2.773, 11.671], [0.085, 3.268, 6.055], [8.828, 5.992, 15.275], [5.714, 6.19, 10.488], [8.351, 9.051, 7.299], [9.152, 0.88, 7.884], [5.559, 10.349, 6.676], [3.805, 2.726, 12.342], [7.558, 6.228, 12.377], [2.138, 6.81, 7.319], [1.773, 10.497, 10.114], [9.687, 9.454, 9.591], [6.32, 2.076, 11.765], [1.659, 4.248, 11.884], [9.245, 4.48, 8.027], [2.243, 1.184, 7.709], [7.773, 6.522, 7.394], [8.82, 6.693, 11.439], [3.642, 8.04, 11.736], [9.147, 3.828, 6.519], [1.614, 5.299, 5.26], [5.205, 3.269, 11.772], [8.038, 7.598, 5.057], [1.598, 0.23, 5.307], [6.657, 4.666, 8.654], [1.607, 3.85, 6.065], [4.051, 5.562, 8.577], [10.165, 6.702, 6.423], [6.602, 9.758, 5.536], [7.118, 1.107, 10.724], [1.216, 6.734, 5.984], [2.316, 7.398, 16.793], [4.223, 8.575, 10.284], [4.968, 9.77, 9.473], [2.69, 1.112, 6.14], [5.944, 6.146, 12.104], [4.921, 7.369, 12.557], [9.372, 9.659, 11.17], [2.503, 6.859, 11.701], [1.677, 10.383, 11.752], [8.066, 5.465, 8.574], [4.898, 3.69, 10.231], [8.457, 0.482, 11.405], [8.619, 6.443, 6.021], [5.19, 9.317, 7.908], [2.451, 5.576, 8.331], [8.099, 9.102, 5.687], [5.535, 3.952, 25.125], [4.065, 7.452, 26.513], [2.77, 2.205, 26.888], [4.105, 6.112, 22.84], [5.212, 9.202, 26.938], [6.502, 2.439, 19.418], [7.54, 7.113, 20.878], [8.065, 3.953, 24.935], [4.335, 0.764, 20.954], [6.652, 5.702, 25.416], [1.401, 2.205, 25.413], [1.89, 0.165, 21.174], [8.237, 4.978, 19.243], [7.024, 0.485, 21.116], [1.402, 9.204, 25.41], [8.333, 4.068, 22.806], [10.463, 2.202, 26.939], [3.154, 0.439, 22.738], [6.906, 5.681, 23.371], [2.77, 9.207, 26.885], [2.768, 5.708, 26.886], [4.065, 0.452, 26.515], [8.606, 7.019, 19.247], [1.711, 2.273, 23.065], [3.145, 3.965, 22.806], [0.24, 9.513, 19.281], [3.894, 2.497, 18.665], [10.253, 7.285, 20.529], [0.453, 5.766, 21.676], [2.815, 7.454, 24.928], [9.387, 5.905, 22.905], [5.21, 5.701, 26.938], [3.2, 10.043, 17.952], [8.019, 5.705, 26.892], [4.216, 2.172, 23.108], [2.976, 0.966, 19.382], [0.285, 3.954, 25.126], [9.369, 8.913, 22.684], [0.286, 7.454, 25.125], [10.463, 9.204, 26.938], [9.316, 7.453, 26.518], [4.101, 8.952, 22.837], [7.646, 8.459, 15.041], [5.732, 2.293, 21.603], [7.063, 3.799, 21.372], [0.414, 9.166, 21.438], [4.064, 3.951, 26.516], [8.065, 0.454, 24.934], [1.732, 2.457, 20.039], [8.021, 2.206, 26.893], [8.066, 7.452, 24.934], [3.095, 4.103, 19.483], [1.668, 5.775, 23.357], [6.652, 2.204, 25.418], [9.84, 0.436, 21.395], [2.049, 4.602, 21.228], [6.943, 9.223, 23.308], [2.815, 0.454, 24.929], [5.537, 0.454, 25.126], [9.318, 0.452, 26.517], [0.286, 0.454, 25.122], [1.4, 5.705, 25.412], [7.859, 7.404, 22.806], [5.212, 2.203, 26.943], [6.653, 9.203, 25.415], [8.3, 0.353, 22.848], [5.539, 7.453, 25.125], [9.315, 3.953, 26.52], [8.021, 9.206, 26.891], [0.348, 2.172, 21.544], [2.812, 3.954, 24.931], [10.462, 5.704, 26.94], [6.856, 1.995, 23.271], [1.659, 1.425, 12.311], [4.32, 3.731, 21.178], [4.348, 9.352, 15.402], [1.455, 4.34, 18.155], [10.121, 6.393, 17.837], [10.234, 0.28, 18.147], [9.489, 10.136, 16.792], [7.487, 6.932, 15.722], [3.149, 10.284, 16.124], [3.032, 6.258, 19.297], [9.198, 1.39, 18.909], [3.568, 6.648, 17.642], [6.802, 3.921, 17.207], [3.466, 1.39, 15.747], [1.66, 9.876, 15.448], [1.175, 1.138, 17.737], [5.413, 8.731, 20.246], [6.518, 9.877, 19.751], [7.502, 7.043, 17.526], [3.085, 7.509, 22.953], [9.582, 3.719, 16.906], [9.342, 2.219, 23.027], [0.233, 4.932, 17.046], [6.757, 4.055, 18.868], [10.359, 6.196, 11.738], [3.873, 5.116, 16.966], [4.932, 7.638, 17.626], [5.863, 0.156, 18.431], [6.077, 6.219, 15.128], [9.983, 4.004, 21.339], [2.041, 7.528, 21.524], [1.622, 9.245, 23.281], [5.35, 4.973, 19.192], [7.986, 9.114, 19.183], [0.968, 5.173, 15.566]]}, "structure_after_r2SCAN": {"cell_angstrom": [10.5, 10.5, 32.0], "elements": "O O O O O O O O O Si O O Si Si O Si Si Si O O O O O O O Si O O O O O Si O O O O O O O O O O Si Si Si O Si O O O Si O O O Si Si O O Si Si Si O Si O Si Si O O Si O Si Si O Hf O O O O O O O Hf Hf O O O Hf Hf O Hf O O O Hf Hf O Hf O O O Hf O O O O O O Hf O O O O Hf O O Hf O Hf Hf O O O O Hf O Hf O O O O O Hf O Hf Hf O Hf Hf O Hf O Hf O O O O O O O O Tc O Tc Tc O O Tc O O O O O Tc O Tc O O Tc Tc O O O O O O O O O O O", "tags": "100100010010101110101101110110001101111000110010000000101110111110110000222121121221112121122211111112121211212221111122122112111222221221222122111111111111111111111111111111111111", "positions_angstrom": [[2.36, 2.532, 10.043], [7.977, 2.748, 6.684], [0.426, 9.484, 7.267], [2.868, 9.396, 12.295], [2.584, 2.646, 5.557], [4.185, 0.449, 6.018], [9.515, 9.741, 5.08], [1.54, 5.685, 9.66], [2.039, 4.202, 7.583], [7.746, 1.691, 7.88], [0.228, 9.765, 12.04], [6.371, 1.012, 7.423], [2.603, 1.122, 9.275], [0.568, 9.525, 5.64], [5.584, 4.636, 12.591], [5.301, 5.035, 9.437], [1.379, 5.751, 11.272], [9.56, 9.828, 8.055], [6.331, 10.257, 10.227], [1.297, 8.131, 5.143], [8.537, 6.165, 9.929], [4.14, 0.669, 9.438], [8.597, 4.931, 5.443], [8.685, 8.285, 11.599], [7.512, 2.054, 9.45], [2.34, 2.779, 11.661], [0.085, 3.268, 6.055], [9.12, 6.387, 15.024], [5.716, 6.191, 10.483], [8.351, 9.051, 7.299], [9.152, 0.88, 7.884], [5.559, 10.349, 6.676], [3.81, 2.732, 12.343], [7.561, 6.241, 12.37], [2.138, 6.81, 7.319], [1.764, 10.507, 10.106], [9.687, 9.451, 9.594], [6.323, 2.077, 11.764], [1.671, 4.254, 11.892], [9.245, 4.48, 8.027], [2.243, 1.184, 7.709], [7.773, 6.522, 7.394], [8.83, 6.694, 11.426], [3.639, 8.046, 11.72], [9.147, 3.828, 6.519], [1.614, 5.299, 5.26], [5.212, 3.273, 11.774], [8.038, 7.598, 5.057], [1.598, 0.23, 5.307], [6.657, 4.666, 8.654], [1.607, 3.85, 6.065], [4.051, 5.562, 8.577], [10.165, 6.702, 6.423], [6.602, 9.758, 5.536], [7.119, 1.106, 10.72], [1.216, 6.734, 5.984], [2.485, 7.86, 16.516], [4.228, 8.578, 10.279], [4.972, 9.776, 9.468], [2.69, 1.112, 6.14], [5.943, 6.152, 12.09], [4.916, 7.371, 12.548], [9.374, 9.665, 11.167], [2.503, 6.866, 11.691], [1.677, 10.393, 11.739], [8.066, 5.465, 8.574], [4.902, 3.7, 10.24], [8.457, 0.483, 11.408], [8.619, 6.443, 6.021], [5.19, 9.317, 7.908], [2.451, 5.576, 8.331], [8.099, 9.102, 5.687], [5.663, 4.229, 24.791], [4.193, 7.73, 26.179], [2.897, 2.483, 26.554], [4.209, 6.408, 22.591], [5.34, 9.48, 26.604], [6.745, 2.706, 19.04], [7.793, 7.281, 20.547], [8.192, 4.231, 24.601], [4.6, 1.034, 20.697], [6.779, 5.98, 25.082], [1.528, 2.483, 25.079], [2.248, 0.16, 20.802], [8.149, 5.3, 18.658], [7.254, 0.852, 20.832], [1.53, 9.482, 25.076], [8.428, 4.415, 22.462], [10.591, 2.48, 26.605], [3.306, 0.828, 22.385], [7.028, 5.989, 23.041], [2.898, 9.484, 26.551], [2.896, 5.986, 26.553], [4.193, 0.73, 26.181], [8.782, 7.276, 18.866], [1.851, 2.495, 22.669], [3.212, 4.211, 22.467], [0.258, 10.012, 18.915], [4.1, 2.702, 18.342], [10.465, 7.64, 20.174], [0.551, 6.096, 21.342], [2.943, 7.732, 24.594], [9.545, 6.234, 22.623], [5.338, 5.979, 26.604], [3.323, 10.25, 17.606], [8.147, 5.982, 26.558], [4.379, 2.502, 22.802], [3.288, 1.115, 19.054], [0.413, 4.232, 24.792], [9.497, 9.208, 22.332], [0.414, 7.732, 24.791], [10.591, 9.481, 26.604], [9.444, 7.731, 26.184], [4.224, 9.228, 22.579], [7.939, 8.849, 14.51], [5.914, 2.636, 21.282], [7.165, 4.143, 21.046], [0.574, 9.462, 21.079], [4.192, 4.229, 26.182], [8.193, 0.731, 24.6], [2.054, 2.553, 19.847], [8.149, 2.483, 26.559], [8.194, 7.73, 24.6], [3.222, 4.267, 19.173], [1.795, 6.113, 23.002], [6.78, 2.482, 25.084], [10.154, 0.737, 21.227], [2.044, 4.773, 20.909], [7.08, 9.527, 22.968], [2.942, 0.732, 24.595], [5.665, 0.732, 24.792], [9.445, 0.73, 26.183], [0.414, 0.731, 24.788], [1.528, 5.983, 25.078], [7.999, 7.714, 22.461], [5.339, 2.48, 26.609], [6.781, 9.481, 25.081], [8.496, 0.66, 22.536], [5.667, 7.73, 24.791], [9.443, 4.231, 26.186], [8.148, 9.484, 26.557], [0.381, 2.622, 21.048], [2.94, 4.232, 24.598], [10.59, 5.982, 26.606], [7.007, 2.316, 22.962], [1.666, 1.431, 12.309], [4.436, 4.06, 20.883], [4.406, 9.399, 15.035], [1.616, 4.321, 17.782], [10.349, 6.463, 17.666], [10.441, 0.968, 18.001], [9.346, 11.223, 16.776], [7.803, 7.407, 15.354], [3.304, 10.444, 15.757], [3.043, 6.339, 18.839], [9.889, 2.178, 19.158], [3.694, 6.944, 17.259], [6.795, 4.003, 16.643], [3.806, 1.514, 15.443], [1.766, 10.232, 15.104], [1.448, 1.505, 17.426], [5.652, 8.953, 20.202], [6.638, 10.15, 19.578], [7.887, 7.725, 17.143], [3.216, 7.821, 22.61], [9.728, 3.886, 16.507], [9.483, 2.594, 22.63], [0.415, 5.056, 16.737], [6.774, 4.252, 18.285], [10.363, 6.187, 11.74], [3.999, 5.583, 16.305], [5.089, 7.867, 17.477], [5.87, 0.333, 18.256], [6.358, 6.638, 14.983], [9.98, 4.44, 20.918], [2.392, 7.773, 21.092], [1.71, 9.279, 22.949], [5.328, 5.103, 18.655], [8.103, 9.416, 19.039], [1.162, 5.417, 15.298]]}, "run_times": ["melt and quench of 2 cells with the learned potential PET-MAD, 64 runs (180 atoms): 2,883 to 8,793 s each on 4 vCPUs (AMD EPYC, Intel Xeon).", "r²SCAN relaxation, 114 runs (180 atoms): 167 to 1,161 s each on 16 vCPUs (AMD EPYC, Intel Xeon).", "HSE06 single point, 4 runs (180 atoms): 916 to 1,909 s each on 16 vCPUs (AMD EPYC, Intel Xeon).", "r²SCAN relaxation (180 atoms): 895 s on 16 vCPUs (AMD EPYC)."]}